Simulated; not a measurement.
{"formula": "AgCuHgGeS4", "space_group": "I-4", "property": "point defect", "of": {"defect": "Ag vacancy"}, "method": {"name": "r²SCAN supercell at one k-point, searched from several starting structures in PBEsol, corrected for its size, and set against HSE06's band edges", "program": "VASP 6.6.1, with our DFT code for the band edges and the permittivity, and pydefect 0.10.1 for the correction", "known_error": "This sort of defect wasn't checked systematically, but donors' levels deeper than 0.1 eV were 0.4 eV from measured ones on average, and anion vacancies' 0.6 eV; formation energies were 0.5 eV off for Schottky and Frenkel pairs, nearly all in halides, and a like calculation of neutral oxygen vacancies was 0.8 eV off."}, "notes": ["The remaining notes are on the crystal's structure and ground state.", "r²SCAN puts Cu's and Ag's filled d levels too high, so such a compound's gap is typically 0.6 to 1.1 eV too narrow, and can close."], "caution": "Some of these results are doubtful; see the notes after them.", "structure": {"cell": {"a": 5.632, "c": 10.804}, "sites": [["Ag", "2a", 0, 0, 0], ["Cu", "2b", 0, 0, 0.5], ["Hg", "2c", 0, 0.5, 0.25], ["Ge", "2d", 0, 0.5, 0.75], ["S", "8g", 0.2051, 0.2579, 0.6237]], "relaxed_in": "r²SCAN", "starting_structure": "a calculated one from the Open Quantum Materials Database"}, "values": {"host_band_gap_eV": 1.04, "stable_charges": [0, -1], "transition_levels": [{"charges": "0/-1", "above_valence_band_eV": 0.04, "below_conduction_band_eV": 0.99, "kind": "shallow acceptor"}], "formation_energy_with_fermi_level_at_valence_band_top_eV": {"0": 0.96, "-1": 1.0}, "formation_energy_with_fermi_level_in_mid_gap_eV": 0.48, "growth_for_these_energies": {"favours_the_defect": "most", "chemical_potentials_from_elements_at_0_K_eV": {"Ag": -0.12}, "in_equilibrium_with": ["the phases into which the crystal would decompose, in its place", "solid Ag₂HgGeS₄ from the Materials Project", "solid GeS₂ from the Materials Project", "solid HgS from the Materials Project", "solid Cu₅Ge₂S₇ (structure by analogy)"]}, "opposite_growth": {"chemical_potentials_from_elements_at_0_K_eV": {"Ag": -0.1}, "in_equilibrium_with": ["the phases into which the crystal would decompose, in its place", "elemental Hg", "solid Ag₂HgGeS₄ from the Materials Project", "solid HgS from the Materials Project", "solid Cu₅Ge₂S₇ (structure by analogy)"], "adds_to_formation_energy_eV": 0.02}}, "ground_state": {"method": "r²SCAN", "program": "our DFT code", "energy_above_hull_meV_per_atom": 6, "magnetic_order": "none"}, "notes_on_the_results": {"notes": ["Charges from +1 to −1 were calculated, in a supercell of 48 atoms whose images lie 10.4 Å apart. There, at one mean-value k-point, away from Γ, VASP relaxed six defect structures with PBEsol, and then, with r²SCAN, the best at each charge that the defect held. A relaxation stops, often at its first step in the second functional, once it is predicted to gain under 4 meV more in the first or 8 meV in the second, and that gain is counted. One that runs out of steps may have up to 50 meV left. The size correction (after Kumagai and Oba) uses a static permittivity of 11.8 to 16.1 by axis, from our DFT code's perturbation theory with r²SCAN. That functional gives this crystal a direct gap of only 0.28 eV, so the permittivity is a rough one, from a coarse k-mesh that avoids the points of high symmetry.", "Aligned by the mean electrostatic potential, HSE06's valence-band top lies 0.58 eV below r²SCAN's, and its conduction-band bottom 0.17 eV above r²SCAN's, whose gap is 0.28 eV with the supercell's settings. These values leave out spin–orbit coupling, which narrows the ground state's gap by 0.03 eV. Unless it is said below, a deep level stays put while those edges move, so its depth changes by that edge's shift.", "The level (0/−1) is shallow: no deeper state of its hole was found by a search that began in PBEsol, and a hydrogen-like model with a calculated band mass of 0.69 free-electron masses binds it by roughly 0.045 eV.", "At a charge of −1, its 4 nearest S (at first 2.53 Å away) move about 0.2 Å inwards.", "These energies put the crystal 6 meV per atom above its competing phases of other formulas, which is within the functional's error, so it is taken as level with them, which narrows the chemical potentials' range or fixes them.", "With the Fermi level less than 0.04 eV below the conduction-band bottom its energy is below zero, so it would form until it had pushed the Fermi level back."]}, "run_times": {"this_property": ["Our DFT code, r²SCAN single point (8 atoms, 4×4×4 k-mesh): 8 s on 4 vCPUs (Intel Xeon Platinum 8488C).", "Our DFT code, HSE06 single point with band energies (8 atoms, 5×5×5 k-mesh, bands at 1 k-point): 70 s on 16 vCPUs (AMD EPYC).", "Our DFT code, r²SCAN single point with band energies (8 atoms, 5×5×5 k-mesh, bands at 4 k-points): 10 s on 4 vCPUs (AMD EPYC).", "Our DFT code, r²SCAN DFPT permittivity and Born charges with their ground state (8 atoms, 4×4×4 k-mesh): 6.6 min on 4 vCPUs (AMD EPYC).", "Our DFT code, r²SCAN DFPT Γ-point phonons with their ground state (8 atoms, 4×4×4 k-mesh): 6.0 min on 16 vCPUs (AMD EPYC).", "pydefect, finite-size charge corrections, 5 runs: 1 to 2 s each on 4 vCPUs (AMD EPYC), summing to 9 s.", "Its runs, timed or not, include those on the perfect crystal, and any on an element, but not those behind its hull of competing phases."]}}